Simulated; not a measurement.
{"material": "amorphous Co₅₈B₃₃Mn₉", "nominal_atomic_percent": {"B": 33.0, "Co": 58.0, "Mn": 9.0}, "how_its_cells_were_made": "The learned potential PET-OMat-S 1.0 cooled 4 melts of about 100 atoms (starting temperature 2600 to 2900 K) at 70 to 80 K/ps, with its pressure corrected to DFT's, to 45% of their starting temperature, and then to 300 K in a few ps. VASP, in r²SCAN at one k-point, with collinear spin from a ferromagnetic start, then relaxed each glass's atoms and volume at 0 K. So fast a quench leaves more disorder than a real glass has, and the composition may really crystallise or unmix.", "cell": "Number 3 of 4. One cell's values scatter about the glass's.", "atoms_in_the_cell": {"B": 33, "Co": 58, "Mn": 9}, "structure": {"method": "A learned potential's quench, relaxed in r²SCAN by VASP.", "cubic_cell_side_angstrom": 9.727, "positions_angstrom": {"B": [[0.67, 2.94, 6.27], [2.29, 3.84, 9.0], [5.26, 7.48, 6.55], [7.59, 0.5, 4.65], [0.96, 2.61, 3.11], [7.46, 9.43, 8.82], [2.4, 0.84, 1.4], [2.88, 4.16, 1.09], [7.02, 6.05, 9.21], [2.94, 8.98, 4.05], [8.61, 7.67, 6.74], [4.78, 1.04, 9.21], [7.73, 4.2, 5.58], [4.1, 2.31, 5.77], [2.84, 7.13, 0.12], [3.75, 4.07, 5.96], [6.72, 3.76, 2.39], [6.11, 0.87, 3.73], [1.39, 2.31, 8.82], [1.22, 6.65, 2.27], [2.37, 0.95, 8.12], [5.8, 8.21, 1.49], [3.07, 4.68, 7.49], [6.54, 7.52, 4.01], [5.67, 4.79, 3.48], [9.39, 4.36, 0.39], [5.72, 4.69, 9.14], [8.06, 6.96, 3.3], [6.71, 0.76, 0.36], [6.85, 3.2, 8.66], [0.1, 9.2, 6.39], [4.08, 8.05, 1.18], [0.83, 0.03, 1.81]], "Co": [[0.81, 7.28, 6.18], [8.14, 2.65, 6.77], [6.46, 1.32, 8.17], [1.89, 6.3, 7.98], [0.96, 8.75, 4.39], [3.38, 6.19, 1.86], [5.75, 4.04, 5.4], [9.12, 0.9, 2.96], [2.49, 2.75, 7.15], [0.36, 1.29, 7.46], [6.04, 1.54, 5.81], [7.38, 4.4, 0.56], [7.14, 1.72, 2.01], [0.11, 6.21, 4.07], [9.64, 3.63, 4.6], [8.62, 0.05, 0.81], [3.72, 4.57, 3.89], [8.44, 8.34, 4.83], [7.63, 7.67, 0.56], [6.34, 6.42, 2.38], [9.49, 1.18, 5.17], [0.86, 7.91, 0.34], [9.21, 8.69, 8.37], [7.67, 4.97, 3.79], [1.91, 0.88, 3.3], [4.0, 7.6, 8.18], [1.03, 0.58, 9.66], [3.51, 8.25, 5.85], [5.59, 8.98, 9.4], [7.83, 0.1, 6.71], [4.92, 4.47, 1.61], [1.11, 3.03, 0.93], [2.36, 8.44, 2.2], [7.52, 2.56, 4.27], [4.65, 8.24, 3.22], [9.03, 5.92, 1.74], [3.2, 9.34, 9.62], [6.88, 7.55, 7.87], [0.42, 3.93, 8.23], [2.3, 2.84, 4.67], [4.24, 0.48, 7.21], [5.96, 8.87, 5.32], [1.83, 8.77, 7.75], [1.89, 4.95, 5.8], [9.48, 8.18, 2.47], [4.91, 5.61, 7.14], [1.41, 5.46, 0.47], [3.2, 2.1, 9.72], [3.16, 2.63, 2.38], [7.08, 9.0, 2.82], [4.92, 6.39, 4.74], [1.52, 4.59, 2.86], [5.62, 2.63, 0.43], [3.72, 5.15, 9.28], [4.2, 0.73, 4.5], [7.24, 4.79, 7.62], [5.33, 6.65, 0.2], [5.24, 2.65, 3.42]], "Mn": [[4.69, 0.57, 1.8], [9.34, 5.23, 6.36], [8.89, 3.45, 2.3], [2.5, 6.75, 4.13], [8.65, 2.24, 9.45], [2.13, 0.64, 5.84], [9.11, 6.23, 8.78], [4.88, 3.14, 7.73], [7.1, 6.4, 5.74]]}}, "density": {"method": "The volume that VASP's r²SCAN gave after the learned potential's quench.", "known_error": "Against 31 measured amorphous metals it was 3% high on average, and its root-mean-square error in a change was 9%.", "g_per_cm3": 7.7}}